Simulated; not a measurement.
{"formula": "CrF3·9H2O", "space_group": "R3", "property": "magnetic ground state among collinear orders", "method": {"name": "r²SCAN+U+rVV10 (U = 1 eV on Cr)", "program": "dft", "known_error": "On oxides and halides with a U in our tests, it told rightly whether a magnet has a net moment or is an antiferromagnet in 158 of 184, missed measured ordered moments by 0.3 μB on average, and gave an order to 10 of 11 that really have none. Its competing phases and elements may have used any of our builds. Put on one zero, their energies agreed within 0.13 meV per atom in nine of ten, but about one magnetic run in fifty ended in another state."}, "notes": ["The moments are spins alone, and a site's is that within a sphere whose radius is about 0.4 of its atom's shortest bond.", "In our tests on oxides, the gap in r²SCAN with a U missed measured ones by 0.5 eV on average, and was about as often too wide as too narrow."], "caution": "Some of these results are doubtful; see the notes after them.", "structure": {"cell": {"a": 10.603, "c": 8.226}, "sites": [["Cr", "3a", 0, 0, 0], ["O", "9b", -0.0036, 0.1517, 0.1345], ["O", "9b", 0.1535, 0.1559, 0.868], ["O", "9b", 0.1852, 0.4285, 0.1001], ["H", "9b", 0.0451, 0.8551, 0.758], ["H", "9b", 0.0771, 0.4821, 0.7847], ["H", "9b", 0.1447, 0.4807, 0.162], ["H", "9b", 0.1484, 0.739, 0.5563], ["H", "9b", 0.1772, 0.7202, 0.1528], ["H", "9b", 0.1833, 0.0441, 0.2466], ["F", "9b", 0.0858, 0.5719, 0.2496]], "relaxed_in": "r²SCAN+U+rVV10 (U = 1 eV on Cr)", "starting_structure": "a calculated one from the Materials Project"}, "values": {"magnetic_order": "ferromagnetic", "kind_of_order_is_decided_in_this_method": false, "net_moment_μB_per_formula_unit": 3.0, "magnetisation_T": 0.13, "site_moments_μB": {"Cr": 2.43}}, "ground_state": {"method": "r²SCAN+U+rVV10", "program": "dft", "energy_above_hull_meV_per_atom": 5}, "notes_on_the_results": {"notes": ["The lowest orders that were compared lie within 1 meV per magnetic atom of each other, so in this method the crystal would order only below about 10 K, if at all, unless other pairs of spins couple more strongly.", "The magnetic order is undecided, since the lowest states are too close to rank with confidence. One of them has opposed spins and no net moment, and the values are for another.", "This is the lowest state found from five collinear starts. With the full k-points, and relaxed only where that promised a gain, the best other state, in which the share of Cr–Cr pairs that are opposed is 1/3 at 6.71 Å, lies within 0.1 meV per Cr of it."]}}